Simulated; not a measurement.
{"material": "amorphous SiO₂/largely crystalline HfO₂ with an oxide layer of 75% Zr and 25% Nd", "family": "dipole layers between amorphous silica and largely crystalline hafnia", "design": {"dopant": "Zr", "codopant": "Nd", "share": 25}, "added_cations_1e14_per_cm2": {"Nd": 1.81, "Zr": 5.44}, "method": "Learned potentials made this structure. NEP89 quenched the two films, and PET-MAD relaxed them, and then, with every mass set to 25 u, melted the middle of the stack at 5000 K, held it at 3200 K for 4.5 ps, cooled it to 1400 K in 9 ps and then to 100 K, and relaxed it. r²SCAN in our DFT code at 500 eV (PAW, Γ point, dipole correction) then relaxed it for up to 12 steps, towards 0.12 eV/Å. Atoms tagged 0 stayed where the potentials put them, and those tagged 2 moved as one body. The undoped stacks' and crystalline oxides' values were calculated beforehand in our DFT code, with the same PAW files. A threshold shift is the vacuum step of a blank, which is the same stack with a layer of HfO₂, less this stack's. The learned potential is poor for open 4f shells, so it melted La in place of Nd, and only the DFT relaxation tells the two apart. There Nd is trivalent, with its 4f electrons held in the core, so their levels are left out of the gap.", "check_against_measurements": "This method missed its check: for six elements, differences between mean shifts were 0.32 V off, where 0.25 was allowed and predicting no change gives 0.44. That supports a large change's direction, and not its size. The other quantities are unchecked. No measured shift was compared for Nd. No measured shift was compared for Zr.", "limits": "There is no silicon channel, gate metal or fixed charge, and the layer was put at the interface by hand. The potentials have no explicit long-range electrostatics. PET-MAD's energies favour large dipoles more than r²SCAN's do, so it probably exaggerates differences between layers. The slab's free faces can set its gap. The melt's height is fixed by an assumed volume for each oxide, which the added thickness mostly repeats.", "note": "This is one small glass. Its step scatters from glass to glass by 0.6 to 1.2 V, depending on the layer, so only the mean of many is a prediction. A state's shares are as our DFT code divides it among the atoms, and another division would give other shares.", "caution": "Some of these results are doubtful; see the notes after them.", "zero_of_the_shifts": "The blank only adds HfO₂ to HfO₂, which should shift nothing, yet its vacuum step lies 0.26 ± 0.05 V from that of the stack with no layer, for an unknown cause. So the zero of these shifts is unsure by about that much, and those from the blank were mostly more negative than the measured ones. This layer's mean shift is negative from the blank and positive from the stack with no layer, so the calculation doesn't show which way it moves a threshold.", "threshold_shift_of_all_cells_V": {"mean": -0.208, "standard_error": 0.073, "cells": 128, "mean_from_the_stack_with_no_layer": 0.056}, "r2SCAN": {"vacuum_step_hafnia_less_silica_eV": -0.814, "slab_gap_eV": 4.493, "highest_filled_state_shares": {"O": 0.94, "Si": 0.0, "Hf": 0.05, "Nd": 0.0, "Zr": 0.01}, "lowest_empty_state_shares": {"O": 0.36, "Si": 0.0, "Hf": 0.21, "Nd": 0.01, "Zr": 0.41}, "threshold_shift_V": -1.041, "largest_force_left_eV_per_angstrom": 0.104, "dopants": {"Nd": {"effective_coordination_number": 5.53, "oxygen_bond_angstrom": 2.387, "share_of_its_oxygens_on_Si": 0.25, "share_of_its_oxygens_on_Hf": 0.75}, "Zr": {"effective_coordination_number": 5.02, "oxygen_bond_angstrom": 2.067, "share_of_its_oxygens_on_Si": 0.12, "share_of_its_oxygens_on_Hf": 0.81}}, "Si_O_Si_bridges": 45, "oxygens_on_one_Si": 6, "O_O_bonds": 0}, "structure_from_the_learned_potentials": {"cell_angstrom": [10.5, 10.5, 29.0], "elements": "O O O O O O O O O O Si O O Si O Si O Si Si Si O O Si O Si Si O O O O O O O O O Si Si Si Si O O O O Si Si Si Si O O O O O O Si O Si Si Si O Si Si O O O Si O O O O O O O Hf O O Hf O O O Hf Hf O Hf O Hf Hf Hf Hf O Hf O O Hf O O O Hf Hf Hf O O O O O O O O O O O O Hf Hf O Hf Hf O O O Hf O O Hf O O O O O Hf O O O O O O Hf O O Hf O O O O Hf O O Nd O O O Zr O Zr Nd O O O Zr O O O O Zr O Zr Zr O", "tags": "00000010100110011001011100111000000101111111001101010010101110101011111111121122221111221121212211222221111222121122121111112121212212212211222211111111111111111111111", "positions_angstrom": [[5.554, 1.892, 6.134], [6.562, 4.452, 5.626], [10.26, 9.547, 7.572], [0.335, 1.472, 8.69], [4.855, 10.169, 7.499], [3.696, 0.195, 5.158], [10.191, 3.109, 10.761], [0.95, 10.071, 5.245], [0.644, 3.593, 12.957], [6.982, 8.707, 7.6], [5.445, 3.518, 6.428], [3.631, 7.016, 13.483], [4.709, 0.944, 11.415], [2.313, 3.588, 6.062], [0.058, 5.784, 7.837], [3.523, 7.408, 9.555], [1.404, 1.048, 14.425], [0.138, 5.9, 6.223], [1.889, 1.726, 8.294], [4.642, 7.273, 12.274], [4.656, 7.613, 8.404], [2.26, 6.711, 8.866], [2.234, 6.225, 13.83], [8.017, 3.666, 9.408], [2.177, 0.62, 5.618], [10.296, 10.442, 8.9], [2.792, 4.746, 14.272], [2.241, 0.296, 11.712], [9.508, 10.348, 12.658], [8.821, 9.131, 5.541], [3.919, 3.954, 5.971], [5.776, 3.847, 8.018], [0.394, 7.495, 5.873], [2.238, 0.575, 7.227], [6.264, 9.827, 5.358], [5.584, 10.06, 11.343], [7.304, 8.705, 5.986], [3.175, 1.444, 11.057], [0.89, 5.915, 9.264], [1.345, 6.041, 12.459], [8.983, 0.018, 9.907], [6.29, 5.443, 10.122], [4.069, 6.657, 10.893], [1.098, 3.645, 11.418], [7.601, 5.665, 6.068], [6.919, 4.729, 8.822], [8.537, 0.358, 11.466], [4.997, 8.862, 12.297], [7.612, 5.646, 7.691], [3.148, 8.851, 10.212], [9.173, 5.46, 5.622], [9.412, 7.316, 12.756], [2.057, 3.175, 7.61], [10.387, 9.056, 6.029], [0.847, 9.634, 9.771], [5.102, 0.3, 6.014], [6.477, 5.085, 11.71], [5.566, 8.991, 8.364], [1.439, 4.655, 10.146], [1.839, 9.434, 10.975], [8.607, 3.31, 10.884], [7.103, 7.134, 5.532], [6.142, 6.551, 12.467], [1.957, 2.213, 5.196], [0.246, 7.134, 11.921], [1.336, 4.87, 5.712], [5.8, 9.533, 9.846], [7.996, 4.506, 11.852], [2.582, 2.85, 11.583], [0.001, 6.783, 10.334], [2.974, 1.503, 9.461], [7.109, 10.13, 11.919], [1.396, 3.232, 14.755], [8.647, 6.54, 17.558], [1.486, 1.801, 20.17], [1.363, 7.314, 22.31], [8.119, 6.156, 15.055], [1.199, 9.656, 16.194], [8.362, 5.948, 23.785], [10.113, 4.648, 23.414], [4.865, 2.064, 22.313], [4.865, 5.945, 23.782], [10.097, 0.187, 19.742], [1.281, 7.012, 14.855], [2.653, 0.681, 16.149], [9.938, 6.192, 19.328], [6.611, 9.897, 23.412], [6.616, 4.652, 23.412], [8.069, 1.908, 11.481], [6.732, 6.317, 19.706], [6.611, 8.425, 22.02], [3.102, 9.859, 17.783], [1.362, 2.063, 22.314], [2.869, 4.363, 18.747], [1.362, 8.754, 23.835], [8.361, 0.695, 23.789], [6.728, 6.102, 16.491], [1.523, 8.554, 17.927], [10.111, 9.899, 23.413], [3.114, 3.174, 22.028], [10.113, 3.175, 22.026], [8.36, 8.754, 23.832], [4.866, 3.505, 23.839], [5.378, 4.788, 15.7], [1.303, 6.973, 20.069], [8.304, 1.89, 20.272], [10.038, 1.653, 18.419], [4.859, 0.695, 23.784], [10.113, 8.424, 22.022], [3.113, 8.426, 22.022], [3.356, 7.407, 17.977], [8.362, 7.313, 22.307], [8.608, 3.196, 18.704], [10.44, 4.272, 18.858], [4.862, 7.313, 22.308], [3.114, 4.648, 23.415], [9.208, 8.608, 15.637], [1.364, 5.944, 23.783], [8.439, 7.347, 20.175], [6.554, 0.698, 19.74], [1.508, 9.786, 19.686], [4.813, 1.836, 20.2], [1.351, 2.895, 18.476], [0.184, 4.553, 15.574], [8.364, 3.506, 23.839], [0.608, 6.707, 17.6], [10.11, 5.896, 21.827], [3.136, 1.727, 18.058], [8.363, 2.062, 22.314], [6.14, 2.256, 14.902], [1.362, 3.502, 23.842], [3.105, 0.647, 21.828], [5.093, 9.928, 19.183], [3.113, 5.898, 21.828], [10.108, 0.646, 21.829], [3.257, 0.437, 19.64], [4.862, 8.753, 23.836], [6.61, 0.647, 21.828], [10.081, 6.358, 15.833], [4.859, 6.91, 20.244], [1.36, 0.694, 23.787], [6.614, 5.897, 21.825], [6.616, 3.176, 22.025], [3.111, 9.9, 23.413], [6.518, 7.72, 18.131], [5.419, 4.089, 12.392], [7.602, 8.142, 13.856], [3.439, 2.517, 15.286], [1.168, 8.5, 12.091], [9.112, 0.93, 15.279], [4.972, 9.032, 17.152], [8.141, 9.999, 19.358], [10.415, 10.231, 14.556], [4.783, 3.323, 17.668], [4.375, 10.26, 15.708], [5.909, 7.712, 15.679], [1.242, 2.33, 16.606], [7.485, 1.621, 16.145], [6.735, 1.987, 18.187], [5.961, 5.153, 18.264], [8.155, 3.424, 16.783], [6.932, 10.125, 16.85], [8.263, 8.765, 17.619], [10.095, 8.999, 18.45], [3.107, 6.191, 19.53], [4.801, 3.614, 14.261], [8.195, 4.861, 19.717]]}, "structure_after_r2SCAN": {"cell_angstrom": [10.5, 10.5, 29.0], "elements": "O O O O O O O O O O Si O O Si O Si O Si Si Si O O Si O Si Si O O O O O O O O O Si Si Si Si O O O O Si Si Si Si O O O O O O Si O Si Si Si O Si Si O O O Si O O O O O O O Hf O O Hf O O O Hf Hf O Hf O Hf Hf Hf Hf O Hf O O Hf O O O Hf Hf Hf O O O O O O O O O O O O Hf Hf O Hf Hf O O O Hf O O Hf O O O O O Hf O O O O O O Hf O O Hf O O O O Hf O O Nd O O O Zr O Zr Nd O O O Zr O O O O Zr O Zr Zr O", "tags": "00000010100110011001011100111000000101111111001101010010101110101011111111121122221111221121212211222221111222121122121111112121212212212211222211111111111111111111111", "positions_angstrom": [[5.554, 1.892, 6.134], [6.562, 4.452, 5.626], [10.26, 9.547, 7.572], [0.335, 1.472, 8.69], [4.855, 10.169, 7.499], [3.696, 0.195, 5.158], [10.174, 2.97, 10.798], [0.95, 10.071, 5.245], [0.61, 3.817, 12.906], [6.982, 8.707, 7.6], [5.445, 3.518, 6.428], [3.783, 7.103, 13.484], [4.751, 1.027, 11.367], [2.313, 3.588, 6.062], [0.058, 5.784, 7.837], [3.539, 7.4, 9.565], [1.53, 1.251, 14.278], [0.138, 5.9, 6.223], [1.889, 1.726, 8.294], [4.746, 7.359, 12.246], [4.656, 7.613, 8.404], [2.298, 6.661, 8.881], [2.344, 6.377, 13.754], [8.016, 3.66, 9.4], [2.177, 0.62, 5.618], [10.296, 10.442, 8.9], [2.858, 4.892, 14.204], [2.304, 0.33, 11.684], [9.492, 10.378, 12.628], [8.821, 9.131, 5.541], [3.919, 3.954, 5.971], [5.776, 3.847, 8.018], [0.394, 7.495, 5.873], [2.238, 0.575, 7.227], [6.264, 9.827, 5.358], [5.597, 10.127, 11.312], [7.304, 8.705, 5.986], [3.203, 1.499, 11.036], [0.88, 5.945, 9.256], [1.519, 6.188, 12.353], [8.98, 0.026, 9.894], [6.355, 5.531, 10.086], [4.146, 6.697, 10.898], [1.055, 3.641, 11.384], [7.601, 5.665, 6.068], [6.919, 4.729, 8.822], [8.528, 0.391, 11.44], [4.981, 8.961, 12.259], [7.612, 5.646, 7.691], [3.148, 8.847, 10.189], [9.173, 5.46, 5.622], [9.5, 7.291, 12.756], [2.057, 3.175, 7.61], [10.387, 9.056, 6.029], [0.882, 9.672, 9.749], [5.102, 0.3, 6.014], [6.567, 5.204, 11.671], [5.566, 8.991, 8.364], [1.32, 4.639, 10.11], [1.871, 9.479, 10.954], [8.601, 3.304, 10.878], [7.103, 7.134, 5.532], [6.28, 6.694, 12.405], [1.957, 2.213, 5.196], [0.319, 7.202, 11.898], [1.336, 4.87, 5.712], [5.811, 9.569, 9.828], [8.056, 4.552, 11.816], [2.546, 2.879, 11.566], [0.041, 6.87, 10.309], [2.994, 1.536, 9.443], [7.121, 10.137, 11.895], [1.467, 3.413, 14.659], [8.769, 6.818, 17.439], [1.653, 2.176, 19.994], [1.535, 7.682, 22.128], [8.226, 6.341, 14.96], [1.358, 9.862, 16.047], [8.535, 6.316, 23.604], [10.285, 5.017, 23.233], [5.037, 2.433, 22.132], [5.037, 6.314, 23.601], [10.232, 0.538, 19.568], [1.389, 7.201, 14.738], [2.805, 0.9, 15.997], [10.108, 6.487, 19.207], [6.783, 10.266, 23.23], [6.788, 5.02, 23.231], [7.994, 1.923, 11.462], [6.903, 6.636, 19.551], [6.784, 8.793, 21.839], [3.25, 10.144, 17.657], [1.534, 2.431, 22.133], [3.049, 4.664, 18.554], [1.534, 9.122, 23.654], [8.533, 1.064, 23.608], [6.842, 6.343, 16.372], [1.669, 8.847, 17.828], [10.283, 10.268, 23.232], [3.286, 3.543, 21.847], [10.285, 3.543, 21.845], [8.532, 9.123, 23.651], [5.038, 3.873, 23.658], [5.461, 5.022, 15.648], [1.502, 7.323, 19.875], [8.456, 2.233, 20.096], [10.167, 1.998, 18.255], [5.032, 1.064, 23.603], [10.285, 8.793, 21.841], [3.285, 8.794, 21.841], [3.531, 7.702, 17.804], [8.534, 7.681, 22.126], [8.765, 3.544, 18.544], [10.608, 4.592, 18.683], [5.034, 7.682, 22.127], [3.286, 5.017, 23.234], [9.311, 8.843, 15.487], [1.536, 6.312, 23.602], [8.614, 7.695, 19.983], [6.716, 1.023, 19.567], [1.649, 10.145, 19.546], [4.983, 2.2, 20.008], [1.519, 3.216, 18.29], [0.33, 4.773, 15.541], [8.536, 3.874, 23.658], [0.722, 7.036, 17.462], [10.282, 6.264, 21.646], [3.295, 2.022, 17.887], [8.535, 2.431, 22.133], [6.25, 2.508, 14.841], [1.534, 3.871, 23.661], [3.278, 1.015, 21.647], [5.241, 10.263, 19.039], [3.285, 6.266, 21.647], [10.281, 1.015, 21.648], [3.412, 0.773, 19.482], [5.035, 9.122, 23.654], [6.782, 1.016, 21.647], [10.193, 6.575, 15.714], [5.028, 7.26, 20.074], [1.532, 1.063, 23.606], [6.787, 6.265, 21.644], [6.788, 3.544, 21.844], [3.284, 10.269, 23.232], [6.646, 8.015, 17.988], [5.463, 4.248, 12.32], [7.755, 8.309, 13.763], [3.552, 2.708, 15.172], [1.151, 8.618, 12.087], [9.297, 1.203, 15.161], [5.12, 9.307, 17.023], [8.29, 10.309, 19.236], [10.544, 10.419, 14.48], [4.947, 3.589, 17.572], [4.517, 10.475, 15.543], [6.094, 7.971, 15.527], [1.363, 2.504, 16.473], [7.664, 1.919, 16.014], [6.884, 2.31, 18.02], [6.113, 5.42, 18.187], [8.282, 3.754, 16.629], [7.09, 10.421, 16.743], [8.41, 9.046, 17.497], [10.25, 9.403, 18.237], [3.306, 6.488, 19.354], [4.883, 3.834, 14.21], [8.39, 5.188, 19.607]]}, "notes_on_the_results": {"known_limit": "Where our DFT code holds a lanthanide's 4f shell in the core, it uses pslibrary's PAW files with an added f projector. That projector was set by agreement with VASP, so a repeat in VASP isn't wholly independent. "}, "run_times": ["melt and quench of 2 cells with the learned potential PET-MAD, 64 runs (167 atoms): 2,151 to 5,577 s each on 4 vCPUs (AMD EPYC, Intel Xeon).", "r²SCAN relaxation in our DFT code, 128 runs (167 atoms): 138 to 775 s each on 16 vCPUs (AMD EPYC, Intel Xeon).", "HSE06 single point in our DFT code, 4 runs (167 atoms): 468 to 963 s each on 16 vCPUs (AMD EPYC, Intel Xeon)."]}